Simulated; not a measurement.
{"series": "Permittivity and gap: perovskite SrSnO₃, as a (hkl) film at −2% biaxial strain", "what_changes": "the film's plane", "about": "These values are gathered from the members' own records, and the series may have further members that aren't given here. A pair of members is compared in the methods that have both. The methods disagree on it if two put it in opposite orders, each by more than any stated margin, and it's otherwise too close to tell if one is within that margin. Signs are counted likewise. A percentage is null where the mean size is within the margin. Agreement between methods doesn't show that they're right.", "quantities": [{"quantity": "1000 over the static permittivity normal to the film", "methods_and_checks": ["DFT in VASP at 0 K, in small ordered cells, from structures that the learned potential PET-MAD proposed. Each functional has its own relaxations. A ferroelectric cell's permittivity is that of one frozen domain. So a dopant or strain that makes it more polar can lower it here, and yet raise it at room temperature, by bringing the Curie point nearer. No such permittivity has a check against measurements. Of the checks against measurements that bear on such cells, r²SCAN+rVV10 passed 2 and missed 1, as the members' records say."], "members": [{"member": "(001)", "r²SCAN+rVV10": 56.9, "PBEsol": 55.0, "LDA": 58.8}, {"member": "(110)", "r²SCAN+rVV10": 62.7, "PBEsol": 61.0, "LDA": 65.0}, {"member": "(111)", "r²SCAN+rVV10": 63.1, "PBEsol": 59.8, "LDA": 63.7}], "agreement": {"margin": 0.6, "all methods": {"on_each_member's_sign": {"agree": 3, "disagree": 0}, "on_each_pair's_order": {"agree": 2, "disagree": 0, "too_close_to_tell": 1}}, "PBEsol against r²SCAN+rVV10": {"on_each_member's_sign": {"agree": 3, "disagree": 0}, "on_each_pair's_order": {"agree": 2, "disagree": 0, "too_close_to_tell": 1}, "mean_difference": -2.3, "mean_absolute_difference_as_percent_of_the_mean_size": 3.8, "mean_absolute_difference_in_changes_between_members_as_percent_of_their_mean_size": 25.8}, "LDA against r²SCAN+rVV10": {"on_each_member's_sign": {"agree": 3, "disagree": 0}, "on_each_pair's_order": {"agree": 2, "disagree": 0, "too_close_to_tell": 1}, "mean_difference": 1.6, "mean_absolute_difference_as_percent_of_the_mean_size": 2.6, "mean_absolute_difference_in_changes_between_members_as_percent_of_their_mean_size": 27.4}}}, {"quantity": "1000 over the mean static permittivity", "methods_and_checks": ["DFT in VASP at 0 K, in small ordered cells, from structures that the learned potential PET-MAD proposed. Each functional has its own relaxations. A ferroelectric cell's permittivity is that of one frozen domain. So a dopant or strain that makes it more polar can lower it here, and yet raise it at room temperature, by bringing the Curie point nearer. No such permittivity has a check against measurements. Of the checks against measurements that bear on such cells, r²SCAN+rVV10 passed 2 and missed 1, as the members' records say."], "members": [{"member": "(001)", "r²SCAN+rVV10": 63.9, "PBEsol": 61.8, "LDA": 65.4}, {"member": "(110)", "r²SCAN+rVV10": 70.2, "PBEsol": 66.0, "LDA": 70.0}, {"member": "(111)", "r²SCAN+rVV10": 68.5, "PBEsol": 64.4, "LDA": 68.2}], "agreement": {"margin": 0.6, "all methods": {"on_each_member's_sign": {"agree": 3, "disagree": 0}, "on_each_pair's_order": {"agree": 3, "disagree": 0}}, "PBEsol against r²SCAN+rVV10": {"on_each_member's_sign": {"agree": 3, "disagree": 0}, "on_each_pair's_order": {"agree": 3, "disagree": 0}, "mean_difference": -3.47, "mean_absolute_difference_as_percent_of_the_mean_size": 5.1, "mean_absolute_difference_in_changes_between_members_as_percent_of_their_mean_size": 33.3}, "LDA against r²SCAN+rVV10": {"on_each_member's_sign": {"agree": 3, "disagree": 0}, "on_each_pair's_order": {"agree": 3, "disagree": 0}, "mean_difference": 0.333, "mean_absolute_difference_as_percent_of_the_mean_size": 1.0, "mean_absolute_difference_in_changes_between_members_as_percent_of_their_mean_size": 28.6}}}, {"quantity": "the permittivity between fields of ±1 MV/cm normal to the film", "methods_and_checks": ["DFT in VASP at 0 K, in small ordered cells, from structures that the learned potential PET-MAD proposed. Each functional has its own relaxations. For such cells it has no check against measurements."], "members": [{"member": "(001)", "r²SCAN+rVV10": 17.6, "PBEsol": 18.1, "LDA": 17.0}, {"member": "(110)", "r²SCAN+rVV10": 16.0, "PBEsol": 16.3, "LDA": 15.4}, {"member": "(111)", "r²SCAN+rVV10": 15.9, "PBEsol": 16.7, "LDA": 15.7}], "agreement": {"margin": 0.5, "all methods": {"on_each_member's_sign": {"agree": 3, "disagree": 0}, "on_each_pair's_order": {"agree": 2, "disagree": 0, "too_close_to_tell": 1}}, "PBEsol against r²SCAN+rVV10": {"on_each_member's_sign": {"agree": 3, "disagree": 0}, "on_each_pair's_order": {"agree": 2, "disagree": 0, "too_close_to_tell": 1}, "mean_difference": 0.533, "mean_absolute_difference_as_percent_of_the_mean_size": 3.2, "mean_absolute_difference_in_changes_between_members_as_percent_of_their_mean_size": 29.4}, "LDA against r²SCAN+rVV10": {"on_each_member's_sign": {"agree": 3, "disagree": 0}, "on_each_pair's_order": {"agree": 2, "disagree": 0, "too_close_to_tell": 1}, "mean_difference": -0.467, "mean_absolute_difference_as_percent_of_the_mean_size": 2.8, "mean_absolute_difference_in_changes_between_members_as_percent_of_their_mean_size": 23.5}}}, {"quantity": "the gap, in eV", "methods_and_checks": ["DFT in VASP at 0 K, in small ordered cells, from structures that the learned potential PET-MAD proposed. Each functional has its own relaxations, but for the hybrids and any G₀W₀, which are on the r²SCAN+rVV10 structures. Of the checks against measurements that bear on such cells, HSE06 passed 1 and missed none, as the members' records say."], "members": [{"member": "(001)", "r²SCAN+rVV10": 2.88, "PBEsol": 2.19, "LDA": 2.45, "HSE06": 3.86, "dielectric-dependent hybrid": 4.41}, {"member": "(110)", "r²SCAN+rVV10": 2.92, "PBEsol": 2.2, "LDA": 2.46, "HSE06": 3.9, "dielectric-dependent hybrid": 4.45}, {"member": "(111)", "r²SCAN+rVV10": 2.91, "PBEsol": 2.2, "LDA": 2.46, "HSE06": 3.89, "dielectric-dependent hybrid": 4.45}], "agreement": {"margin": 0.02, "all methods": {"on_each_member's_sign": {"agree": 3, "disagree": 0}, "on_each_pair's_order": {"agree": 0, "disagree": 0, "too_close_to_tell": 3}}, "PBEsol against r²SCAN+rVV10": {"on_each_member's_sign": {"agree": 3, "disagree": 0}, "on_each_pair's_order": {"agree": 0, "disagree": 0, "too_close_to_tell": 3}, "mean_difference": -0.707, "mean_absolute_difference_as_percent_of_the_mean_size": 24.3, "mean_absolute_difference_in_changes_between_members_as_percent_of_their_mean_size": 75.0}, "LDA against r²SCAN+rVV10": {"on_each_member's_sign": {"agree": 3, "disagree": 0}, "on_each_pair's_order": {"agree": 0, "disagree": 0, "too_close_to_tell": 3}, "mean_difference": -0.447, "mean_absolute_difference_as_percent_of_the_mean_size": 15.4, "mean_absolute_difference_in_changes_between_members_as_percent_of_their_mean_size": 75.0}, "HSE06 against r²SCAN+rVV10": {"on_each_member's_sign": {"agree": 3, "disagree": 0}, "on_each_pair's_order": {"agree": 2, "disagree": 0, "too_close_to_tell": 1}, "mean_difference": 0.98, "mean_absolute_difference_as_percent_of_the_mean_size": 33.8, "mean_absolute_difference_in_changes_between_members_as_percent_of_their_mean_size": 0.0}, "dielectric-dependent hybrid against r²SCAN+rVV10": {"on_each_member's_sign": {"agree": 3, "disagree": 0}, "on_each_pair's_order": {"agree": 2, "disagree": 0, "too_close_to_tell": 1}, "mean_difference": 1.53, "mean_absolute_difference_as_percent_of_the_mean_size": 52.8, "mean_absolute_difference_in_changes_between_members_as_percent_of_their_mean_size": 25.0}}}]}